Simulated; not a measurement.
{"formula": "PbUO2(SeO3)2", "space_group": "Pmc2_1", "property": "point defect", "of": {"defect": "interstitial Pb"}, "method": {"name": "r²SCAN supercell at one k-point, searched from several starting structures in PBEsol, relaxed in VASP, given its energies by single points in our DFT code, corrected for its size, and set against HSE06's band edges", "program": "VASP 6.6.1 for the supercells' structures, with our DFT code for their energies, our DFT code for the band edges and the permittivity, and pydefect 0.10.1 for the correction", "known_error": "This sort of defect wasn't checked systematically, but donors' levels deeper than 0.1 eV were 0.4 eV from measured ones on average, and anion vacancies' 0.6 eV; formation energies were 0.5 eV off for Schottky and Frenkel pairs, nearly all in halides, and a like calculation of neutral oxygen vacancies was 0.8 eV off. All those tests but the oxygen vacancies' had VASP's energies for the supercells, and not our DFT code's. The cells weren't relaxed again in our DFT code, which would usually change the energies only slightly."}, "notes": ["Charges from +4 to 0 were calculated, in a supercell of 96 atoms whose images lie 11.8 Å apart. There, at one mean-value k-point, away from Γ, VASP relaxed eleven defect structures with PBEsol, and then, with r²SCAN, the best at each charge that the defect held. A relaxation stops, often at its first step in the second functional, once it is predicted to gain under 4 meV more in the first or 8 meV in the second, and that gain is counted. One that runs out of steps may have up to 50 meV left. The size correction (after Kumagai and Oba) uses a static permittivity of 8.1 to 18.6 by axis.", "Only its likeliest places were calculated, so a lower one may have been missed. Only the nearest neighbours are listed, so longer bonds may be left out. In such a compound of Pb, HSE06's gap may be too wide as well as too narrow, and the levels' depths err with it. The edges' error also passes into the formation energies of charged states, and of those with a shallow or localised carrier.", "The remaining notes are on the crystal's structure and ground state.", "Where empty 5f levels set the gap, that in r²SCAN can be far narrower than a hybrid functional's, and we haven't tested it against measurement.", "With spin–orbit coupling a gap in r²SCAN is usually too narrow, so it needn't be nearer the real one than the gap without."], "caution": "Some of these results are doubtful; see the notes after them.", "values": {"host_band_gap_eV": 3.55, "stable_charges": [2, 1], "further_charges_may_be_stable": true, "transition_levels": [{"charges": "+2/+1", "above_valence_band_eV": null, "below_conduction_band_eV": null}], "formation_energy_with_fermi_level_at_valence_band_top_eV": {"+2": -2.52, "+1": null}, "formation_energy_with_fermi_level_in_mid_gap_eV": 1.02, "growth_for_these_energies": {"favours_the_defect": "most", "chemical_potentials_from_elements_at_0_K_eV": {"Pb": -1.63}, "in_equilibrium_with": ["elemental Se", "solid PbSeO₃ from the Materials Project", "solid PbUO₄ from the Materials Project"]}, "opposite_growth": {"chemical_potentials_from_elements_at_0_K_eV": {"Pb": -2.47}, "in_equilibrium_with": ["O₂ gas at 1000 K and 1 bar", "solid USe₂O₇ from the Materials Project"], "adds_to_formation_energy_eV": 0.84}}, "structure": {"cell": {"a": 11.955, "b": 5.922, "c": 11.464}, "sites": [["Pb", "2a", 0, 0.0082, 0], ["Pb", "2b", 0.5, 0.4377, 0.2003], ["U", "4c", 0.2481, 0.5039, 0.4454], ["Se", "2a", 0, 0.3531, 0.2516], ["Se", "2b", 0.5, 0.1043, 0.9326], ["Se", "4c", 0.2677, 0.1391, 0.669], ["O", "2a", 0, 0.0893, 0.1995], ["O", "2b", 0.5, 0.1993, 0.7948], ["O", "4c", 0.1073, 0.3318, 0.3503], ["O", "4c", 0.1529, 0.3249, 0.0313], ["O", "4c", 0.1652, 0.1975, 0.5692], ["O", "4c", 0.2197, 0.2508, 0.7951], ["O", "4c", 0.3463, 0.3406, 0.3589], ["O", "4c", 0.3518, 0.3509, 0.6135], ["O", "4c", 0.3902, 0.245, 0.9969]], "relaxed_in": "r²SCAN", "starting_structure": "a measured one from the Crystallography Open Database"}, "ground_state": {"method": "r²SCAN", "program": "our DFT code", "energy_above_hull_meV_per_atom": 0, "magnetic_order": "none"}, "notes_on_the_results": {"notes": ["Those differ slightly, which adds to the error of any difference between the runs, and can by itself fail a check.", "Aligned by the mean electrostatic potential, HSE06's valence-band top lies 0.44 eV below r²SCAN's, and its conduction-band bottom 0.94 eV above r²SCAN's, whose gap is 2.16 eV with the supercell's settings. These values leave out spin–orbit coupling, which narrows the ground state's gap by 0.19 eV. Unless it is said below, a deep level stays put while those edges move, so its depth changes by that edge's shift.", "The formation energies and levels are from single points in our DFT code with r²SCAN, at the same k-point, on the structures that VASP relaxed: the perfect cell's and the defect's at charges of +4 and +2, and also as the trapped electron distorts it. The elements' energies are our DFT code's too, as the chemical potentials are. The structures, the spins, the orbitals that decide which states count and the band masses are VASP's. So are r²SCAN's own gap and band edges above. Any other structure's energy is VASP's, plus the two codes' difference at the nearest of those charges.", "The level (+2/+1) isn't settled: at a charge of +1, its electron might trap itself in so polar a crystal, and no distortion that would trap it was calculated. It isn't known whether the defect can turn negative.", "At a charge of +2, it has 5 O at 2.26 to 2.72 Å. At a charge of +4, it has 5 O at 2.27 to 2.77 Å, and one O atom has moved 1.0 Å away from it.", "From its element at 0 K, whatever else that would form, it costs 1.63 eV less.", "At a charge of +4 at least one starting structure didn't settle, or rearranged the whole cell, and is left out. Much of the conduction-band bottom lies on U, whose 5f levels r²SCAN misplaces, so the defect's levels are less sure than usual.", "These further numbers aren't settled. A state at a charge of +1 isn't counted, since some of the charge is in a band. If it is counted, then by r²SCAN's own states, at +4, +2 and +1, without the trapped one, (+2/+1) lies 0.40 eV below the conduction-band bottom. A carrier in a wide orbital is counted from its band edge there, and moves with it from r²SCAN to HSE06. The energy of so spread an electron depends on the cell. At its one k-point, the perfect crystal's lowest empty level lies 0.00 eV above the conduction-band bottom. The distortion that traps the electron costs 0.93 eV, so that its light would peak at 0.31 eV.", "At a charge of +4, but for the move of the valence-band top to HSE06's, holes are bound hardly more deeply than in the perfect crystal, if at all, and may lie on the host. So that charge isn't counted. Whether a charge more positive than +2 is stable isn't known, since that turns on an energy that this method can't give. Whether a charge more negative than +1 is stable isn't known, since that turns on an energy that this method can't give.", "These numbers aren't settled, and are only for information. With the Fermi level at the valence-band top, the formation energy came out at −3.10 eV at a charge of +4, −1.86 eV at +3, 0.78 eV or less at +1 and 4.13 eV or less at 0. A bound isn't a run's energy, but that of the next charge with a weakly bound carrier added. Counted from the valence-band top, the runs put the level (+4/+2) at 0.29 eV.", "O₂ is taken as no richer than at 1000 K and 1 bar, and all else is at 0 K. With the Fermi level less than 1.26 eV above the valence-band top its energy is below zero, so it would form until it had pushed the Fermi level back.", "The remaining notes are on the crystal's structure and ground state.", "The ground state's band edges weren't searched for again with spin–orbit coupling, so its gap with that may be too wide."]}, "run_times": {"this_property": ["Our DFT code, r²SCAN single point (48 atoms, 12 k-points): 48 s on 4 vCPUs (AMD EPYC).", "Our DFT code, HSE06 single point (48 atoms, 8 k-points): 4.3 min on 32 vCPUs (AMD EPYC).", "Our DFT code, r²SCAN single point with band energies (48 atoms, 45 k-points, bands at 4 k-points): 28 s on 16 vCPUs (AMD EPYC).", "Our DFT code, r²SCAN DFPT Γ-point phonons, permittivity and Born charges with their ground state (48 atoms, 24 k-points, 96-point k-mesh for the field's response in a reduced basis): 5.6 h on 16 vCPUs (AMD EPYC).", "pydefect, finite-size charge corrections, 21 runs: 2 to 8 s each on 4 vCPUs, summing to 72 s.", "Our DFT code, r²SCAN single point, 4 runs (1 k-point): from 3.0 min to 14 min (both of those: 97 atoms, charged cell) on 4 vCPUs (Intel Xeon), summing to 32 min.", "Our DFT code, r²SCAN single point with band energies (48 atoms, 45 k-points, bands at 12 k-points): 11 min on 4 vCPUs (Intel Xeon).", "Its runs, timed or not, include those on the perfect crystal, and any on an element, but not those behind its hull of competing phases."]}}